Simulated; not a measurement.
{"formula": "CaMgIr", "space_group": "Pnma", "property": "optical response and colour of a metal", "method": {"name": "r²SCAN", "program": "dft", "known_error": "In our tests on 21 metals, its reflectance near 633 nm missed the measured one by 4 percentage points in the median, but by 19 to 28 in copper, TiN and AuAl₂, and in an earlier test by 38 in VN."}, "notes": ["The spectrum is that of independent particles, without local fields or spin–orbit coupling. The free electrons' damping isn't calculated, but taken as 0.1 eV. The transitions between bands are smeared by 0.1 eV, and their lifetimes, which would smooth peaks and dips, are left out.", "A reflectance is a flat surface's at normal incidence, and the colour is that of its mirror reflection in daylight. They and ε are means over polarisations. The film is free-standing and has that mean ε, and the sunlight is AM1.5G. The sphere is far smaller than the wavelength, and a value for a range is a mean over photon energy.", "The lowest plasmon is taken as the first energy at which ε₁ rises through zero with an ε₂ under 2, or under 5 if that zero is sharp. The strongest peak of energy loss can lie far higher. Over 8 eV ε₁ often grazes zero, so the plasmon can be many eV wide, and another zero could have counted. Its energy hasn't been tested against measurement."], "values": {"unscreened_plasma_energy_of_free_electrons_eV": 3.45, "least_unscreened_plasma_energy_over_polarisations_eV": 3.26, "polarisation_of_plasmon_and_onset": "along c", "lowest_plasmon_eV": 8.33, "interband_onset_eV": null, "reflectance_percent": {"450 nm": 52, "550 nm": 53, "633 nm": 54, "650 nm": 54}, "permittivity_at_633_nm": {"ε1": -0.99, "ε2": 19}, "interband_ε2": {"0.5 eV": 45, "0.75 eV": 31, "1 eV": 25, "1.25 eV": 26, "1.5 eV": 24, "2 eV": 19, "3 eV": 11, "5 eV": 4.7}, "plasmonic_quality_−ε1/ε2_at_633_nm": 0.05, "colour_CIELAB": {"L*": 78, "a*": 1, "b*": 2, "C*": 2}, "sunlight_absorbed_by_an_opaque_piece_percent": 43, "daylight_through_a_10_nm_film_percent": 27, "width_of_hyperbolic_range_eV": 0.0, "absorption_of_a_small_sphere_in_water_um2_per_um3": {"400 to 700 nm": 18, "700 to 1350 nm": 6.0}, "mean_interband_ε2_from_800_to_2500_nm": 29}, "structure": {"cell": {"a": 7.177, "b": 4.171, "c": 8.297}, "sites": [["Ca", "4c", 0.0285, 0.25, 0.1729], ["Mg", "4c", 0.1387, 0.25, 0.5589], ["Ir", "4c", 0.2708, 0.25, 0.8699]], "relaxed_in": "r²SCAN", "starting_structure": "a calculated one from the Alexandria database"}, "ground_state": {"method": "r²SCAN", "program": "dft", "energy_above_hull_meV_per_atom": 63, "magnetic_order": "none"}, "notes_on_the_results": {"notes": ["The free electrons' plasma energy is 3.45 eV (3.4 along a, 3.3 along b and 3.6 along c). The plasmon is given for light polarised along c, where the crystal conducts best. That polarisation's ε₁ first rises through zero at 1.06 eV, but with an ε₂ of 24 that is too damped to count as a plasmon. The lowest zero that is sharp, or has little loss, is the plasmon at 8.33 eV.", "For light polarised along c, the ε₂ of the transitions between bands is already over 1 at 0.3 eV, the lowest energy that is looked at, so no onset is given. A clear window, in which it stays under 1 just above the plasmon, is looked for only where the plasmon lies under 5 eV.", "At 633 nm, by axis, ε is −0.35 + 20i along a, 0.47 + 19i along b and −3.1 + 18i along c. Depending on the polarisation, it reflects 54% along a, 53% along b and 55% along c, a contrast of 2 points.", "Between 0.5 and 5 eV, a small sphere of it in water absorbs with its most prominent peak at 4.68 eV, where its cross-section for each volume is 121 μm² per μm³ and ε is −2.6 + 3.3i for the polarisation that absorbs most. The sphere's plasmon needs ε₁ near −3.5 and a small ε₂.", "From 0.89 eV to 1.15 eV, ε₁ is negative for one polarisation and positive for another, and that is the widest of several such stretches. But to count as hyperbolic it has to be larger in size than ε₂ in both, and no such range is 0.05 eV wide. Within that stretch it comes nearest at 0.96 eV, where ε is 4.7 + 24i along a, −6.1 + 34i along b and −4.8 + 23i along c."]}, "run_times": {"this_property": ["r²SCAN single point with independent-particle optics (12 atoms, 270 k-points, 135-point k-mesh for the optics, 187 bands, k·p interpolation between the k-points): 87 s on 4 vCPUs (AMD EPYC)."]}}